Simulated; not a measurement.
{"reaction": "[SrMe2]2 → 2 SrMe2", "what": "Splitting the dimer of dimethylstrontium, in the gas", "ligands": {"Me": "methyl"}, "about": "Each species is calculated as one uncharged molecule in vacuum, in its lowest form found, whatever its form in a real solid, liquid or vapour. Molecules are chosen to fill series, and some have never been made.", "series": ["Splitting the dimer of MMe2, in the gas", "Splitting the dimer of SrZ2, in the gas"], "method": {"program": "The DFT code, in Gaussian basis sets, with all electrons and scalar relativity (X2C).", "structures": "Shapes, conformers and spins were searched with the learned potential OrbMol-v2. The lowest few of each spin were then relaxed in PBE0-D3(BJ), which also gave the harmonic vibrations. That used x2c-TZVPPall on C and H, and the energies' basis on other atoms.", "energies": "Single points on those structures, each with a search for lower electronic states, in x2c-TZVPPall (quadruple zeta from K on) with added diffuse functions, and with no counterpoise correction. Open shells are unrestricted, and so is a singlet where that lowers it. Each species has the spin that is lowest in ωB97M-V, which is the main method. ωB97M(2) is a double hybrid.", "CCSD(T)": "On restricted Hartree–Fock orbitals, in x2c-TZVPPall, plus MP2's change on going to x2c-QZVPPall with added diffuse functions. Hf to Hg instead have cc-pwCVTZ-PP and cc-pwCVQZ-PP, with core potentials. The valence is correlated, with any shells just under it, and the rest is frozen. It isn't extrapolated to a complete basis.", "thermal_terms": "An ideal gas at 1 bar, of rigid rotors with PBE0-D3(BJ)'s unscaled harmonic vibrations. The entropy of modes under about 100 cm⁻¹ is damped by Grimme's formula. Only one conformer counts, so entropies and free energies of floppy molecules are rough. All the methods share these terms, and the spin–orbit shift.", "charges_and_bond_orders": "Intrinsic charges and spin populations come from the DFT code's own form of intrinsic atomic orbitals, and bond orders are Wiberg–Mayer indices in similar orbitals.", "spin_orbit_coupling": "Its shift is that of self-consistent two-component PBE0, in a triple-zeta basis with spin–orbit core potentials on heavy atoms. A light degenerate radical has its first-order lowering instead, and a free F, Cl or Br atom has its hydride's shift plus that lowering (an atom's from the DFT code's built-in PBE atom)."}, "check_against_measurements": "This reaction counts as unchecked, as the check had too few cases like it. On 20 measured enthalpies of splitting dimers (halides of Li, Na, K, Al, Ga, In, Sn and Fe, and Al2Me6), ωB97M-V is off by a mean of 5 kJ/mol (3.1%), and passes the marks that were set beforehand.", "check_of_the_search": "Of 139 random reactions that were searched again, with 2.5 times the effort and other random starts, 0 of 263 species and 2 of 32 saddles came out over 4 kJ/mol lower. The largest fall in a barrier was 41 kJ/mol (13%). The reaction enthalpies moved by a mean of 0.1 kJ/mol (0.04%). That leaves out 1 whose repeat hadn't ended.", "products_less_reactants": {"enthalpy_at_298_K_kJ_per_mol": {"ωB97M-V": 221.5, "PBE0-D3(BJ)": 217.1, "r²SCAN-D4": 224.1, "ωB97M(2)": 227.6, "CCSD(T)": 240.5}, "agreement": "The 5 values agree on its sign. They span 23 kJ/mol, or 11% of ωB97M-V's.", "its_parts_kJ_per_mol": {"ωB97M-V electronic energy": 226.6, "spin–orbit shift": -0.1, "PBE0-D3(BJ) zero-point energy": -5.1, "heating to 298 K": 0.0}, "PBE0-D3(BJ)_entropy_at_298_K_J_per_mol_K": 176, "ωB97M-V_Gibbs_energy_at_1_bar_kJ_per_mol": {"298 K": 169, "500 K": 133, "700 K": 98}, "D3(BJ)_dispersion's_part_of_PBE0's_value_kJ_per_mol": 15.1}, "ceilings_on_the_rate": {"method": "A rough ceiling, as no path was searched: the equilibrium constant, times the rate at which the two products would rejoin if every collision of hard spheres 5 Å across did so, and at most kT/h. A barrier to rejoining, a change of spin or the need to line up makes the real rate lower, perhaps by powers of ten. It's the forward rate alone, in the high-pressure limit, so a small molecule at a reactor's pressure can be far slower, and a surface far faster. The rates aren't checked against measurements, and an error of 10 kJ/mol changes one 8-fold at 300 °C. The methods share their entropies, whose error can be tenfold too, and isn't in the spread.", "200 °C": {"log10_of_the_rate_per_s": {"ωB97M-V": -5.8, "PBE0-D3(BJ)": -5.3, "r²SCAN-D4": -6.1, "ωB97M(2)": -6.5, "CCSD(T)": -7.9}, "spread_across_methods_in_powers_of_ten": 2.6, "in_ωB97M-V": {"set_by": "the products' parting", "ΔH_kJ_per_mol": 219, "log10_of_the_prefactor_of_exp(−ΔH/RT)_per_s": 18.4}}, "300 °C": {"log10_of_the_rate_per_s": {"ωB97M-V": -1.6, "PBE0-D3(BJ)": -1.2, "r²SCAN-D4": -1.8, "ωB97M(2)": -2.1, "CCSD(T)": -3.3}, "spread_across_methods_in_powers_of_ten": 2.1, "in_ωB97M-V": {"set_by": "the products' parting", "ΔH_kJ_per_mol": 218, "log10_of_the_prefactor_of_exp(−ΔH/RT)_per_s": 18.3}}, "400 °C": {"log10_of_the_rate_per_s": {"ωB97M-V": 1.4, "PBE0-D3(BJ)": 1.7, "r²SCAN-D4": 1.2, "ωB97M(2)": 0.9, "CCSD(T)": -0.1}, "spread_across_methods_in_powers_of_ten": 1.8, "in_ωB97M-V": {"set_by": "the products' parting", "ΔH_kJ_per_mol": 216, "log10_of_the_prefactor_of_exp(−ΔH/RT)_per_s": 18.1}}}, "species": [{"species": "[SrMe2]2", "name": "dimethylstrontium dimer", "formula": "C4H12Sr2", "spin": "singlet", "starts_relaxed": {"by the learned potential": 56, "by DFT, until clearly higher": 4}, "in_PBE0-D3(BJ)": {"bonds_to_the_centre": [{"ligand": "Me", "count": 1, "binds": "bridging", "distances_Å": {"Sr–C": [2.604, 2.76]}, "sum_of_those_bonds'_orders": 0.41, "ligand's_intrinsic_charge_e": -0.87}, {"ligand": "Me", "count": 1, "distances_Å": {"Sr–C": 2.565}, "bond_order": 0.38, "relaxed_force_constant_N_per_m": 87, "ligand's_intrinsic_charge_e": -0.86}, {"ligand": "Me", "count": 2, "binds": "bridging", "distances_Å": {"Sr–C": [2.564, 2.817]}, "sum_of_those_bonds'_orders": 0.4, "ligand's_intrinsic_charge_e": -0.88}], "angles_degrees": {"C–Sr–C": [83, 84, 129, 130]}, "distance_between_the_centres_Å": 3.174, "bond_order_between_the_centres": 0.03, "centre's_charge_e": {"intrinsic": 1.75, "Bader": 1.55}, "dipole_moment_D": 10.16, "highest_filled_level_eV": -4.5, "orbital_gap_eV": 2.91, "zero_point_energy_kJ_per_mol": 343.3, "entropy_at_298_K_J_per_mol_K": 529, "strongest_harmonic_infrared_bands_[cm⁻¹,km/mol]": [[333, 178], [431, 128], [467, 143], [3024, 115], [3028, 128]], "atoms_Å": "Sr 0.000 0.000 0.000; C 1.111 1.807 -1.765; H 0.535 2.557 -1.198; H 1.457 2.375 -2.646; H 2.039 1.646 -1.192; C -0.022 0.003 2.565; H 0.921 -0.347 3.013; H -0.197 0.997 3.003; H -0.803 -0.643 2.995; Sr -0.017 -0.071 -3.173; C 1.031 -1.939 -1.764; H 2.013 -1.900 -2.270; H 0.475 -2.744 -2.276; H 1.271 -2.385 -0.787; C -2.175 0.005 -1.791; H -2.694 0.038 -0.821; H -2.588 0.879 -2.326; H -2.624 -0.875 -2.285"}}, {"species": "SrMe2", "name": "dimethylstrontium", "formula": "C2H6Sr", "spin": "singlet", "starts_relaxed": {"by the learned potential": 16, "by DFT, until clearly higher": 1}, "in_PBE0-D3(BJ)": {"bonds_to_the_centre": [{"ligand": "Me", "count": 2, "distances_Å": {"Sr–C": 2.516}, "bond_order": 0.46, "relaxed_force_constant_N_per_m": 93, "ligand's_intrinsic_charge_e": -0.83}], "angles_degrees": {"C–Sr–C": [116]}, "centre's_charge_e": {"intrinsic": 1.65, "Bader": 1.49}, "dipole_moment_D": 6.34, "highest_filled_level_eV": -4.99, "orbital_gap_eV": 3.42, "zero_point_energy_kJ_per_mol": 169.1, "entropy_at_298_K_J_per_mol_K": 352, "strongest_harmonic_infrared_bands_[cm⁻¹,km/mol]": [[338, 105], [369, 137], [398, 55], [2974, 120], [3050, 185]], "atoms_Å": "Sr 0.000 0.000 0.000; C -0.192 -0.206 -2.500; H -1.168 0.167 -2.843; H 0.563 0.317 -3.102; H -0.152 -1.259 -2.816; C -2.024 -0.723 1.308; H -2.002 -1.797 1.541; H -2.927 -0.571 0.699; H -2.209 -0.213 2.263"}}], "notes_on_the_results": {"remarks": ["The dimer is bridged by 3 Me."]}, "run_times": ["search over shapes, conformers and spins, with the learned potential OrbMol-v2, 2 runs (9 to 18 atoms): 23 to 148 s each on 4 vCPUs (AMD EPYC).", "PBE0-D3(BJ) relaxations and vibrations, in the DFT code (18 atoms): 260 s on 8 vCPUs (AMD EPYC).", "single points in four functionals, with PBE0's charges and bond orders, in the DFT code (18 atoms): 198 s on 8 vCPUs (AMD EPYC).", "PBE0-D3(BJ) relaxations and vibrations, in the DFT code (9 atoms): 93 s on 4 vCPUs (AMD EPYC).", "single points in four functionals, with PBE0's charges and bond orders, in the DFT code (9 atoms): 106 s on 4 vCPUs (AMD EPYC).", "PBE0 single points without and with spin–orbit coupling, in the DFT code (18 atoms): 13 s on 8 vCPUs (AMD EPYC).", "CCSD(T) in a triple-zeta basis, and MP2 in a quadruple-zeta one, in the DFT code (18 atoms): 855 s on 16 vCPUs (AMD EPYC).", "PBE0 single points without and with spin–orbit coupling, in the DFT code (9 atoms): 7 s on 4 vCPUs (AMD EPYC).", "CCSD(T) in a triple-zeta basis, and MP2 in a quadruple-zeta one, in the DFT code (9 atoms): 39 s on 8 vCPUs (AMD EPYC)."]}